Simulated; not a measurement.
{"formula": "Rh5Zn4Ga", "space_group": "P4/mmm", "property": "relaxed structure and formation energy", "method": {"name": "r²SCAN", "program": "dft", "known_error": "On alloys and other crystals with few anions or none in our tests, it missed measured formation enthalpies by 0.05 eV per atom and volumes by 1.5% on average. Its competing phases and elements may have used any of our builds. Put on one zero, their energies agreed within 0.13 meV per atom in nine of ten, but about one magnetic run in fifty ended in another state."}, "notes": ["A learned potential took the relaxation's first steps, and DFT finished it. No distortion of lower symmetry was looked for, except any that an order of spins or orbitals brings, so the crystal may be unstable against one.", "The hull is built from a list of measured and predicted phases of these elements, in the same method. Most of those were relaxed by a learned potential and then loosely by DFT, which in a few left the potential's cell as it was.", "In our tests the cohesive energies of 22 transition metals missed by 0.4 eV per atom on average, and a compound carries its elements' errors in proportion.", "The states at the Fermi level are averaged over about 0.1 eV.", "A label such as Rh1 counts that element's sites, in the structure's order.", "The formation energy is relative to fcc Rh, hcp Zn and α-Ga.", "Our list of phases has no other structure of this formula, so none was compared."], "structure": {"cell": {"a": 2.986, "c": 14.936}, "sites": [["Rh", "1a", 0, 0, 0], ["Rh", "2g", 0, 0, 0.1998], ["Rh", "2g", 0, 0, 0.402], ["Zn", "2h", 0.5, 0.5, 0.0999], ["Zn", "2h", 0.5, 0.5, 0.2981], ["Ga", "1d", 0.5, 0.5, 0.5]], "relaxed_in": "r²SCAN", "before_relaxation": {"source": "a calculated one from the Alexandria database", "space_group": "P4/mmm", "cell": {"a": 3.024, "c": 15.106}, "sites": [["Rh", "1a", 0, 0, 0], ["Rh", "2g", 0, 0, 0.2001], ["Rh", "2g", 0, 0, 0.4023], ["Zn", "2h", 0.5, 0.5, 0.0997], ["Zn", "2h", 0.5, 0.5, 0.2982], ["Ga", "1d", 0.5, 0.5, 0.5]]}}, "values": {"formation_energy_eV_per_atom": -0.53, "energy_above_hull_meV_per_atom": 11, "cohesive_energy_eV_per_atom": 4.12, "band_gap_eV": 0.0, "states_at_fermi_level_per_eV_per_atom": 0.38, "unenhanced_sommerfeld_coefficient_mJ_per_K2_per_mol_of_atoms": 0.9, "density_g_per_cm3": 10.54, "volume_Å3_per_atom": 13.32, "magnetic_order": "none", "dimensions_of_bonding": 3, "is_polar": false, "nearest_neighbours_Å": {"Rh–Ga": 2.57, "Rh–Zn": 2.57}, "neighbours": {"Rh1": "8 Zn at 2.59 Å and 6 Rh (2 at 2.98 and 4 at 2.99 Å)", "Rh2": "8 Zn (4 at 2.57 and 4 at 2.59 Å) and 6 Rh (1 at 2.98, 4 at 2.99 and 1 at 3.02 Å)", "Rh3": "4 Ga at 2.57 Å, 4 Zn at 2.62 Å and 6 Rh (1 at 2.93, 4 at 2.99 and 1 at 3.02 Å)", "Zn1": "8 Rh at 2.59 Å and 6 Zn (1 at 2.96, 1 at 2.98 and 4 at 2.99 Å)", "Zn2": "8 Rh (4 at 2.57 and 4 at 2.62 Å), 5 Zn (1 at 2.96 and 4 at 2.99 Å) and 1 Ga at 3.02 Å", "Ga": "8 Rh at 2.57 Å, 4 Ga at 2.99 Å and 2 Zn at 3.02 Å"}, "lowest_mixture_of_other_formulas": [{"formula": "Rh6Zn5Ga", "space_group": "Cmmm", "share_of_atoms": 0.6, "formation_energy_eV_per_atom": -0.525, "structure_is_from": "Alexandria"}, {"formula": "Rh4Zn3Ga", "space_group": "P4/mmm", "share_of_atoms": 0.4, "formation_energy_eV_per_atom": -0.566, "structure_is_from": "OQMD"}], "energy_above_that_mixture_meV_per_atom": 11}, "notes_on_the_results": {"notes": ["The relaxed crystal is itself among the listed phases, one from Alexandria.", "No lower state came from starting with parallel spins."]}, "run_times": {"relaxation_and_ground_state": ["The learned potential PET-MAD, first guess at the structure, which DFT may not use (10 atoms): 12 s on 4 vCPUs (Intel Xeon).", "r²SCAN single point, 5 runs (10 atoms): from 9 s (288 k-points, light settings) to 17 s (676 k-points) on 4 vCPUs (AMD EPYC), summing to 65 s.", "r²SCAN relaxation (10 atoms, 324 k-points, 5 steps): 7 s on 16 vCPUs (AMD EPYC).", "r²SCAN single point with band energies (10 atoms, 324 k-points, bands at 169 k-points): 10 s on 16 vCPUs (AMD EPYC).", "Together these used 9.7 vCPU-minutes."]}}